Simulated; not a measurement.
{"formula": "NbIr3Ga2", "space_group": "P4/mmm", "property": "plasma frequency and Fermi velocity", "method": {"name": "r²SCAN", "program": "The DFT code and BoltzTraP2 26.3.1", "known_error": "In our tests on 28 metals, its plasma frequencies missed the measured ones by 13% in the median and were mostly too high, most of all in the magnets Fe and FeSn, at 1.7 and 2.6 times the measured."}, "notes": ["BoltzTraP2 interpolated the bands from 546 irreducible k-points. The sums over the Fermi surface are at 300 K, without spin–orbit coupling. The plasma frequency is Drude's, unscreened. All electrons are taken to have one mean free path λ, which isn't calculated. Correlations that make electrons heavier are left out."], "values": {"plasma_frequency_eV": 6.02, "rms_fermi_velocity_1e5_m_per_s": 8.55, "resistivity_times_mean_free_path_1e-16_ohm_m2": 12.0, "lowest_plasma_frequency_eV": 5.86, "highest_plasma_frequency_eV": 6.1, "resistivity_times_mean_free_path_along_best_axis_1e-16_ohm_m2": 11.1, "resistivity_times_mean_free_path_along_worst_axis_1e-16_ohm_m2": 14.4}, "structure": {"cell": {"a": 2.922, "c": 10.167}, "sites": [["Nb", "1a", 0, 0, 0], ["Ir", "1d", 0.5, 0.5, 0.5], ["Ir", "2h", 0.5, 0.5, 0.1887], ["Ga", "2g", 0, 0, 0.3424]], "relaxed_in": "r²SCAN", "starting_structure": "a calculated one from the Alexandria database"}, "ground_state": {"method": "r²SCAN", "program": "dft", "energy_above_hull_meV_per_atom": 39, "magnetic_order": "none"}, "notes_on_the_results": {"notes": ["The plasma frequency is 6.10 eV in the ab plane and 5.86 along c, with a root mean square of 6.02. On their own k-mesh, these sums have 0.27 states per eV and atom at the Fermi level.", "The resistivity times λ is 11.1 × 10⁻¹⁶ Ω m² in the ab plane and 14.4 along c, with a harmonic mean of 12.0."]}, "run_times": {"this_property": ["r²SCAN single point with band energies, 4 runs (6 atoms, 484 k-points): from 11 s (bands at 98 k-points) to 16 s (bands at 320 k-points) on 4 vCPUs, summing to 58 s.", "r²SCAN single point with band energies (6 atoms, 484 k-points, bands at 546 k-points): 7 s on 16 vCPUs (AMD EPYC).", "BoltzTraP2, band interpolation and Boltzmann transport, 3 runs (6 atoms, 8 bands): from 14 s (98 irreducible k-points) to 19 s (225 irreducible k-points) on 4 vCPUs (Intel Xeon), summing to 51 s.", "Together these used 9.1 vCPU-minutes."]}}